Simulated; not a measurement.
{"formula": "PtCuZnGa", "space_group": "F-43m", "property": "orbital make-up of the electronic states", "method": {"name": "r²SCAN, with Löwdin's projections of the states", "program": "our DFT code", "known_error": "In our tests on 61 crystals, our DFT code and VASP agreed within 0.05 eV on a centre and 1 point on a share nine times in ten, but another choice of orbitals often changes a share by 10 to 60% of itself, and typically moves a centre by 0.1 eV, or by 0.3 for an early metal's d and 0.7 for a metal's p."}, "notes": ["Our DFT code projects the states on free atoms' orbitals, made orthogonal by Löwdin's method, and our own script averages over energy, so counts and shares are approximate.", "A shell's centre is the mean energy of the middle 80% of its filled states, over all its element's atoms, and its marks are the means around their 10% and 90% points. Its count includes its share of the bonds, so a formally empty shell has one too.", "In our tests against measurement (in arXiv:1505.05245 and arXiv:2007.11150), r²SCAN put the d states of Zn and Cd 1.6 to 3.2 eV too high.", "Energies are from the Fermi level, and states are counted down to −12 eV, or −17 for Zn 3d, Ga 4s and Ga 4p. A shell may have gaps between its marks, so its centre is a mean and needn't be a level. Weight in a distant band can pull a mark far out, and the centre too.", "Densities of states are of both spins, and are converged to about 5%, except beside narrow peaks and in dips. Those at the Fermi level are averaged over about 0.1 eV, so beside a steep edge they take in its tail.", "The rest of the states lies in shells that aren't named, such as most elements' outer s, or in no orbital, as between the atoms. Most metals' empty p shells aren't projected on, so their neighbours' counts and shares take in part of that weight.", "These states are calculated without spin–orbit coupling, which would split Pt 5d."], "values": {"filled_shells": {"Pt 5d": {"electrons_per_atom": 9.2, "centre_eV": -3.98, "lower_mark_eV": -6.4, "upper_mark_eV": -2.1}, "Cu 3d": {"electrons_per_atom": 9.8, "centre_eV": -3.45, "lower_mark_eV": -4.7, "upper_mark_eV": -2.5}, "Zn 3d": {"electrons_per_atom": 10.0, "centre_eV": -7.89, "lower_mark_eV": -8.2, "upper_mark_eV": -6.9}, "Ga 4s": {"electrons_per_atom": 1.3, "centre_eV": -7.79, "lower_mark_eV": -10.3, "upper_mark_eV": -2.2}, "Ga 4p": {"electrons_per_atom": 2.9, "centre_eV": -4.4, "lower_mark_eV": -8.2, "upper_mark_eV": -0.7}}, "states_at_the_fermi_level_per_eV_per_atom": 0.27, "mean_states_per_eV_per_atom_in_ranges_from_the_fermi_level": {"−1.5 to 0 eV": 0.33, "−0.3 to 0 eV": 0.28, "0 to 0.3 eV": 0.26, "0 to 1.5 eV": 0.23}, "shares_at_the_fermi_level_percent": {"Ga 4p": 35, "Pt 5d": 22, "Cu 3d": 8, "Ga 4s": 7, "Zn 3d": 1, "the rest": 27}, "states_at_the_fermi_level_per_eV_per_atom_of_its_element": {"Pt 5d": 0.23, "Cu 3d": 0.085, "Zn 3d": 0.01, "Ga 4s": 0.077, "Ga 4p": 0.38}}, "structure": {"cell": {"a": 6.033}, "sites": [["Pt", "4a", 0, 0, 0], ["Cu", "4b", 0.5, 0.5, 0.5], ["Zn", "4c", 0.25, 0.25, 0.25], ["Ga", "4d", 0.75, 0.75, 0.75]], "relaxed_in": "r²SCAN", "starting_structure": "a calculated one from the Open Quantum Materials Database"}, "ground_state": {"method": "r²SCAN", "program": "our DFT code", "energy_above_hull_meV_per_atom": 60, "magnetic_order": "none"}, "notes_on_the_results": {"notes": ["Within 1.5 eV of the Fermi level the density of states, per eV and atom and averaged over about 0.1 eV, is highest (0.39) at the lower end of that range. Within 1.5 eV of the Fermi level it is lowest (0.17) at the upper end of that range."]}, "run_times": {"this_property": ["Our DFT code, r²SCAN single point with density of states (4 atoms, 10×10×10 k-mesh, 19×19×19 k-mesh for the density of states): 17 s on 4 vCPUs (AMD EPYC)."]}}